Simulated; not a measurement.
{"formula": "LiAgPuCl6", "space_group": "P-31c", "property": "magnetic ground state among collinear orders", "method": {"name": "r²SCAN+rVV10", "program": "dft", "known_error": "On compounds of Ce, Yb and the actinides in our tests, it told rightly whether a magnet has a net moment or is an antiferromagnet in 29 of 41, and gave moments to 30 of 43 that have no magnetic order."}, "notes": ["The moments are spins alone, and a site's is that within a sphere whose radius is about 0.4 of its atom's shortest bond.", "The values with spin–orbit coupling rest on a further run, with no atom moved and the spins started along c. All the others leave it out. A small change in an actinide's spin doesn't show that the coupling matters little.", "A partly filled 5f shell has several states in r²SCAN, and a calculation can end in one that is up to 0.1 eV per atom above the lowest, with another gap and another ranking of the magnetic orders.", "The moments on plutonium are the spins alone, without the orbital moment, which opposes the spin and is usually as large or larger. The real moments on plutonium, and their order, may be quite different, or they may vanish.", "r²SCAN puts the filled 5f levels of plutonium too high and the empty ones too low, so the real gap may be much wider than r²SCAN's, as it was by 1.5 to 2 eV in our tests of three dioxides."], "caution": "Some of these results are doubtful; see the notes after them.", "values": {"magnetic_order": "ferromagnetic", "kind_of_order_is_decided_in_this_method": false, "net_moment_μB_per_formula_unit": 4.0, "magnetisation_T": 0.21, "site_moments_μB": {"Ag": -0.03, "Pu": 3.9}, "with_spin_orbit": {"sizes_of_spin_moments_μB": {"Pu": 3.71}, "net_spin_moment_μB_per_formula_unit": 3.86}, "without_it_on_the_same_k_points": {"sizes_of_spin_moments_μB": {"Pu": 3.9}, "net_spin_moment_μB_per_formula_unit": 4.0}, "list_of_orders_from_another_structure_or_filling": [{"order": "spins opposed in 2/3 of the Pu–Pu pairs at 6.59 Å and half at 6.93 Å", "energy_meV_per_magnetic_atom": -110}, {"order": "spins opposed in 2/3 of the Pu–Pu pairs at 6.59 Å and 1/3 at 6.93 Å", "energy_meV_per_magnetic_atom": -110}, {"order": "spins opposed in 2/3 of the Pu–Pu pairs at 6.59 Å and 2/3 at 6.93 Å", "energy_meV_per_magnetic_atom": -107}, {"order": "spins opposed in none of the Pu–Pu pairs at 6.59 Å and all at 6.93 Å", "energy_meV_per_magnetic_atom": -0.5}, {"order": "parallel spins", "energy_meV_per_magnetic_atom": 0}]}, "structure": {"cell": {"a": 6.519, "c": 11.841}, "sites": [["Li", "2c", "1/3", "2/3", 0.25], ["Ag", "2b", 0, 0, 0], ["Pu", "2d", "2/3", "1/3", 0.25], ["Cl", "12i", 0.0069, 0.3492, 0.1279]], "relaxed_in": "r²SCAN+rVV10", "starting_structure": "a calculated one from the Alexandria database"}, "ground_state": {"method": "r²SCAN+rVV10", "program": "dft", "energy_above_hull_meV_per_atom": 4}, "notes_on_the_results": {"notes": ["By their coarse meshes of k-points, the list's energies can be several meV off.", "The magnetic order is undecided, since the lowest states are too close to rank with confidence. One of them has opposed spins and no net moment, and the values are for another.", "This is the lowest state found from six collinear starts. The list's distances and energies, per Pu, are from rougher runs with fewer k-points, on the structure to which parallel spins first relaxed. With the two compared states relaxed and with the full k-points, the best other state (spins opposed in none of the pairs at 6.59 Å and all at 6.93 Å) lies 0.4 meV per Pu higher. The gap depends on the order: in r²SCAN+rVV10 and on the same k-points, another state, with opposed spins and no net moment, has a gap that is 0.05 eV wider. The list leaves out further states, from −0.3 up.", "Parallel spins gain 145 meV per Pu by a distortion that changes the crystal's symmetry, to which an opposed order led, and the comparison allows for that. Much of that gain may come from another filling of the f orbitals, and not from the atoms' moves.", "A distortion to a lower symmetry strains the crystal by up to 1.1% and shifts atoms by up to 0.03 Å, which is averaged out in the structure that is given.", "The list is from before parallel spins gained 145 meV per Pu, so its differences hold much of that gain, and aren't couplings of the spins."]}}